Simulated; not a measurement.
{"formula": "Sr2CuAl7", "space_group": "P-4m2", "property": "optical response and colour of a metal", "method": {"name": "r²SCAN", "program": "dft", "known_error": "In our tests on 21 metals, its reflectance near 633 nm missed the measured one by 4 percentage points in the median, but by 19 to 28 in copper, TiN and AuAl₂, and in an earlier test by 38 in VN."}, "notes": ["The spectrum is that of independent particles, without local fields or spin–orbit coupling. The free electrons' damping isn't calculated, but taken as 0.1 eV. The transitions between bands are smeared by 0.1 eV, and their lifetimes, which would smooth peaks and dips, are left out.", "A reflectance is a flat surface's at normal incidence, and the colour is that of its mirror reflection in daylight. They and ε are means over polarisations. The film is free-standing and has that mean ε, and the sunlight is AM1.5G. The sphere is far smaller than the wavelength, and a value for a range is a mean over photon energy.", "The lowest plasmon is taken as the first energy at which ε₁ rises through zero with an ε₂ under 2, or under 5 if that zero is sharp. The strongest peak of energy loss can lie far higher. Over 8 eV ε₁ often grazes zero, so the plasmon can be many eV wide, and another zero could have counted. Its energy hasn't been tested against measurement."], "values": {"unscreened_plasma_energy_of_free_electrons_eV": 4.09, "least_unscreened_plasma_energy_over_polarisations_eV": 1.93, "polarisation_of_plasmon_and_onset": "across c", "lowest_plasmon_eV": 12.88, "interband_onset_eV": null, "reflectance_percent": {"450 nm": 62, "550 nm": 59, "633 nm": 60, "650 nm": 59}, "permittivity_at_633_nm": {"ε1": 1.3, "ε2": 31}, "interband_ε2": {"0.5 eV": 38, "0.75 eV": 38, "1 eV": 29, "1.25 eV": 24, "1.5 eV": 23, "2 eV": 29, "3 eV": 18, "5 eV": 4.6}, "colour_CIELAB": {"L*": 81, "a*": 2, "b*": -3, "C*": 3}, "sunlight_absorbed_by_an_opaque_piece_percent": 40, "daylight_through_a_10_nm_film_percent": 17, "width_of_hyperbolic_range_eV": 0.0, "absorption_of_a_small_sphere_in_water_um2_per_um3": {"400 to 700 nm": 11, "700 to 1350 nm": 5.1}, "mean_interband_ε2_from_800_to_2500_nm": 30}, "structure": {"cell": {"a": 4.338, "c": 11.341}, "sites": [["Sr", "2g", 0, 0.5, 0.2431], ["Cu", "1a", 0, 0, 0], ["Al", "1b", 0.5, 0.5, 0], ["Al", "1c", 0.5, 0.5, 0.5], ["Al", "1d", 0, 0, 0.5], ["Al", "2g", 0, 0.5, 0.6404], ["Al", "2g", 0, 0.5, 0.8747]], "relaxed_in": "r²SCAN", "starting_structure": "a calculated one from the Alexandria database"}, "ground_state": {"method": "r²SCAN", "program": "dft", "energy_above_hull_meV_per_atom": 43, "magnetic_order": "none"}, "notes_on_the_results": {"notes": ["The free electrons' plasma energy is 4.09 eV (4.8 across c and 1.9 along c). The plasmon is given for light polarised across c, where the crystal conducts best. That polarisation's ε₁ first rises through zero at 1.26 eV, but with an ε₂ of 19 that is too damped to count as a plasmon. The lowest zero that is sharp, or has little loss, is the plasmon at 12.88 eV.", "Up to 8 eV, the mean ε₂ of the transitions between bands has a local peak of 31 at 1.9 eV. For light polarised across c, the ε₂ of the transitions between bands is already over 1 at 0.3 eV, the lowest energy that is looked at, so no onset is given. A clear window, in which it stays under 1 just above the plasmon, is looked for only where the plasmon lies under 5 eV.", "At 633 nm, depending on the polarisation, it reflects 60% across c and 58% along c, a contrast of 2 points.", "The absorption of a small sphere of it in water has no strong, clear peak between 0.5 and 5 eV, but rises to 94 μm² per μm³ by 5 eV. The sphere's plasmon needs ε₁ near −3.5 and a small ε₂.", "From 0.3 eV, the lowest energy that is looked at, to 1.26 eV, ε₁ is negative for one polarisation and positive for another, and that is the widest of several such stretches. But to count as hyperbolic it has to be larger in size than ε₂ in both, and no such range is 0.05 eV wide. Within that stretch it comes nearest at 0.44 eV, where ε is −82 + 63i across c and 35 + 40i along c."]}, "run_times": {"this_property": ["r²SCAN single point with independent-particle optics (10 atoms, 294 k-points, 147-point k-mesh for the optics, 102 bands, k·p interpolation between the k-points): 66 s on 4 vCPUs (AMD EPYC)."]}}